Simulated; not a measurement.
{"formula": "Rb2Li2SiO4", "space_group": "P-1", "property": "phonon spectrum", "method": {"name": "harmonic phonons by finite displacements in r²SCAN", "program": "The DFT code for the forces and phonopy 4.13 for the interpolation, with our own scripts for the force constants and sums", "known_error": "In our tests of r²SCAN on insulators without moments, the highest optical frequency at Γ, without any longitudinal shift, was typically 1.3% from the measured one (91 crystals) and the entropy at 298 K 1.2% (62), with nine in ten within about 6 and 4%, but one soft polar mode was 30% too low."}, "notes": ["The force constants are from frozen waves at 8 distinct wavevectors, on a superlattice that is at least 10 Å across.", "The LO–TO splitting is from Born charges and ε∞ found by perturbation theory with r²SCAN.", "The optical frequencies at Γ are without the shift of the longitudinal modes.", "The sums over the modes are given whether or not the crystal survives to each temperature, and leave out anharmonicity and thermal expansion.", "An instability between the calculated wavevectors could be missed, as could a weak one to a uniform strain.", "The Debye temperature is that of a Debye spectrum with the same mean frequency, and can lie far from the usual one, which rests on the sound waves.", "The dispersion's lines are in the reciprocal axes of the conventional cell, and run from Γ up to the wave that doubles the primitive cell. A point with * is interpolated, which is least sure for the lowest branches, and can make a real mode imaginary. At ζ = 0 the longitudinal modes have their shift for that direction.", "Wavevectors q are in the reciprocal axes of the conventional cell.", "The remaining notes are on the crystal's structure and ground state.", "The gap in r²SCAN is typically 20 to 30% too narrow, by our tests."], "structure": {"cell": {"a": 5.458, "b": 5.634, "c": 8.672, "alpha": 83.65, "beta": 74.92, "gamma": 85.94}, "sites": [["Rb", "2i", 0.025, 0.1521, 0.2651], ["Rb", "2i", 0.2911, 0.7256, 0.0205], ["Li", "2i", 0.1971, 0.593, 0.4197], ["Li", "2i", 0.4287, 0.1857, 0.4387], ["Si", "2i", 0.3535, 0.3137, 0.72], ["O", "2i", 0.1398, 0.3581, 0.6128], ["O", "2i", 0.2298, 0.2057, 0.9023], ["O", "2i", 0.4196, 0.8663, 0.3807], ["O", "2i", 0.4994, 0.5598, 0.7191]], "relaxed_in": "r²SCAN", "starting_structure": "a calculated one from the Materials Project"}, "values": {"has_imaginary_modes": false, "highest_frequency_cm-1": 996, "optical_frequencies_at_gamma_cm-1": [62, 64, 66, 74, 82, 83, 94, 107, 111, 117, 128, 132, 137, 157, 191, 192, 204, 209, 214, 231, 261, 329, 332, 353, 372, 382, 388, 397, 416, 422, 441, 452, 459, 473, 475, 494, 516, 536, 542, 567, 592, 599, 643, 803, 808, 814, 833, 875, 877, 937, 972], "highest_longitudinal_frequency_at_gamma_cm-1": 996, "frequencies_at_zone_boundary_cm-1": {"q = (1/2, 1/2, 0)": [35, 45, 57, 63, 68, 70, 77, 94, 106, 107, 108, 113, 137, 142, 144, 165, 166, 199, 212, 213, 232, 238, 248, 277, 324, 328, 330, 363, 364, 375, 382, 408, 427, 427, 462, 464, 479, 481, 497, 514, 527, 550, 596, 597, 604, 623, 808, 815, 839, 869, 875, 911, 935, 952], "q = (0, 1/2, 1/2)": [37, 47, 59, 64, 68, 70, 76, 82, 94, 98, 111, 112, 116, 121, 149, 153, 187, 191, 196, 204, 224, 226, 248, 276, 324, 326, 335, 363, 379, 387, 395, 411, 442, 451, 455, 462, 468, 477, 498, 512, 519, 543, 564, 594, 618, 640, 808, 811, 826, 843, 881, 915, 943, 969], "q = (0, 1/2, 0)": [46, 51, 57, 59, 66, 68, 71, 88, 94, 101, 106, 114, 124, 138, 148, 148, 171, 190, 195, 197, 229, 232, 243, 279, 323, 324, 346, 358, 377, 389, 395, 411, 445, 452, 452, 464, 470, 475, 496, 512, 516, 542, 566, 592, 621, 636, 808, 812, 828, 847, 881, 923, 948, 956], "q = (0, 0, 1/2)": [48, 49, 53, 58, 64, 68, 68, 81, 87, 95, 98, 108, 109, 132, 139, 146, 153, 194, 196, 202, 208, 213, 235, 269, 329, 332, 355, 372, 383, 390, 400, 416, 420, 444, 451, 462, 475, 476, 496, 516, 540, 550, 568, 599, 627, 643, 807, 809, 820, 833, 875, 882, 973, 988], "q = (1/2, 1/2, 1/2)": [48, 48, 56, 63, 69, 71, 83, 86, 102, 108, 110, 121, 125, 142, 148, 173, 177, 178, 212, 213, 230, 237, 250, 276, 322, 328, 334, 358, 361, 375, 382, 407, 427, 433, 462, 464, 475, 481, 503, 514, 526, 553, 593, 596, 601, 627, 808, 814, 841, 867, 872, 916, 942, 943], "q = (1/2, 0, 1/2)": [48, 53, 58, 62, 71, 71, 77, 77, 104, 106, 113, 119, 125, 134, 137, 164, 172, 175, 190, 201, 216, 245, 250, 261, 329, 331, 346, 365, 372, 384, 392, 405, 422, 438, 455, 456, 478, 480, 482, 507, 555, 568, 582, 596, 600, 641, 809, 810, 833, 842, 868, 928, 937, 961], "q = (1/2, 0, 0)": [50, 54, 57, 63, 64, 69, 82, 87, 95, 107, 114, 119, 125, 132, 140, 159, 176, 182, 190, 206, 212, 243, 246, 263, 328, 332, 347, 373, 373, 384, 392, 402, 419, 438, 455, 458, 477, 479, 485, 511, 555, 568, 573, 590, 602, 642, 809, 810, 833, 843, 876, 921, 948, 954]}, "dispersion_cm-1": {"(ζ, 0, 0)": {"ζ = 0": [0, 0, 0, 62, 64, 70, 74, 83, 85, 96, 107, 112, 128, 128, 137, 147, 157, 191, 193, 204, 211, 214, 234, 261, 332, 342, 353, 372, 382, 388, 398, 415, 424, 441, 452, 466, 474, 475, 516, 532, 540, 542, 570, 598, 599, 643, 805, 808, 833, 838, 875, 897, 961, 972], "ζ = 1/4*": [33, 40, 55, 64, 67, 72, 75, 82, 86, 105, 109, 115, 123, 133, 144, 157, 168, 189, 193, 195, 206, 224, 240, 262, 330, 340, 349, 374, 376, 385, 399, 414, 419, 438, 452, 464, 473, 478, 500, 513, 549, 565, 571, 588, 604, 642, 807, 808, 833, 841, 876, 906, 958, 962], "ζ = 1/2": [50, 54, 57, 63, 64, 69, 82, 87, 95, 107, 114, 119, 125, 132, 140, 159, 176, 182, 190, 206, 212, 243, 246, 263, 328, 332, 347, 373, 373, 384, 392, 402, 419, 438, 455, 458, 477, 479, 485, 511, 555, 568, 573, 590, 602, 642, 809, 810, 833, 843, 876, 921, 948, 954]}, "(0, ζ, 0)": {"ζ = 0": [0, 0, 0, 62, 64, 66, 74, 83, 83, 95, 107, 114, 128, 132, 137, 148, 157, 191, 194, 204, 211, 214, 233, 261, 332, 337, 353, 374, 382, 388, 397, 415, 432, 442, 452, 465, 475, 476, 511, 516, 542, 544, 571, 594, 599, 643, 806, 808, 833, 838, 875, 900, 959, 972], "ζ = 1/4*": [34, 39, 56, 58, 63, 68, 74, 78, 88, 99, 106, 117, 122, 135, 140, 153, 166, 188, 200, 205, 216, 221, 232, 269, 324, 333, 348, 368, 381, 388, 399, 412, 438, 447, 455, 466, 468, 477, 503, 517, 527, 540, 571, 589, 613, 641, 807, 810, 830, 843, 878, 909, 956, 964], "ζ = 1/2": [46, 51, 57, 59, 66, 68, 71, 88, 94, 101, 106, 114, 124, 138, 148, 148, 171, 190, 195, 197, 229, 232, 243, 279, 323, 324, 346, 358, 377, 389, 395, 411, 445, 452, 452, 464, 470, 475, 496, 512, 516, 542, 566, 592, 621, 636, 808, 812, 828, 847, 881, 923, 948, 956]}, "(0, 0, ζ)": {"ζ = 0": [0, 0, 0, 62, 64, 69, 74, 83, 92, 102, 107, 111, 121, 128, 137, 155, 157, 191, 196, 204, 209, 214, 231, 261, 329, 332, 353, 372, 382, 388, 399, 415, 423, 445, 452, 461, 475, 476, 496, 516, 542, 551, 568, 599, 627, 643, 808, 809, 820, 833, 875, 882, 972, 988], "ζ = 1/4*": [27, 30, 40, 61, 64, 68, 73, 81, 92, 96, 102, 105, 126, 131, 139, 144, 157, 192, 196, 203, 208, 213, 233, 265, 329, 332, 354, 372, 382, 389, 400, 416, 422, 444, 452, 461, 475, 476, 496, 516, 541, 551, 568, 599, 627, 643, 807, 809, 820, 833, 875, 882, 973, 988], "ζ = 1/2": [48, 49, 53, 58, 64, 68, 68, 81, 87, 95, 98, 108, 109, 132, 139, 146, 153, 194, 196, 202, 208, 213, 235, 269, 329, 332, 355, 372, 383, 390, 400, 416, 420, 444, 451, 462, 475, 476, 496, 516, 540, 550, 568, 599, 627, 643, 807, 809, 820, 833, 875, 882, 973, 988]}}, "density_of_states": {"bin_width_cm-1": 50, "percent_of_modes": [3, 14, 11, 7, 8, 2, 5, 7, 6, 9, 4, 5, 4, 0, 0, 0, 6, 3, 3, 2]}, "mean_frequency_cm-1": 377, "mean_frequency_by_element_cm-1": {"Rb": 89, "Li": 452, "Si": 573, "O": 436}, "debye_temperature_of_the_mean_frequency_K": 724, "widest_gap_cm-1": 159, "branch_groups": [{"branches": 23, "range_cm-1": [0, 250], "kinetic_energy_percent": {"Rb": 52, "O": 38}}, {"branches": 1, "range_cm-1": [259, 279], "kinetic_energy_percent": {"O": 77, "Li": 11, "Si": 11}}, {"branches": 22, "range_cm-1": [320, 644], "kinetic_energy_percent": {"Li": 50, "O": 43}}, {"branches": 8, "range_cm-1": [803, 996], "kinetic_energy_percent": {"O": 64, "Si": 34}}], "zero_point_energy_meV_per_atom": 70.2, "vibrational_free_energy_meV_per_atom": {"50 K": 70, "100 K": 67, "200 K": 55, "298 K": 36, "600 K": -58, "1000 K": -237}, "vibrational_entropy_J_per_K_mol_atoms": {"50 K": 2.7, "100 K": 7.3, "200 K": 15.5, "298 K": 22.1, "600 K": 36.7, "1000 K": 48.7}, "isochoric_heat_capacity_J_per_K_mol_atoms": {"50 K": 4.6, "100 K": 8.9, "200 K": 14.9, "298 K": 18.4, "600 K": 22.7, "1000 K": 24.1}, "isochoric_specific_heat_at_298_K_J_per_g_K": 0.599, "mean_on_site_force_constant_N_per_m": {"Rb": 49, "Li": 91, "Si": 715, "O": 244}, "rms_displacement_along_one_axis_at_298_K_Å": {"Rb": 0.134, "Li": 0.11, "Si": 0.085, "O": 0.109}, "rms_displacement_along_one_axis_at_0_K_Å": {"Rb": 0.051, "Li": 0.079, "Si": 0.044, "O": 0.062}, "rms_displacement_by_axis_at_298_K_Å": {"Rb": {"a": 0.128, "b": 0.132, "c": 0.134}, "Li": {"a": 0.109, "b": 0.105, "c": 0.116}, "Si": {"a": 0.08, "b": 0.084, "c": 0.092}, "O": {"a": 0.103, "b": 0.111, "c": 0.113}}}, "ground_state": {"method": "r²SCAN", "program": "dft", "energy_above_hull_meV_per_atom": 0, "magnetic_order": "none"}, "notes_on_the_results": {"notes": ["The zone's boundary is listed only where a wave doubles the cell. The softest mode there has 77% of its kinetic energy on Rb and 18% on O."]}, "run_times": {"this_property": ["r²SCAN single point, 55 runs (18 atoms, 48 k-points): 13 to 26 s each on 4 vCPUs (AMD EPYC), summing to 17 min.", "r²SCAN single point, 189 runs (36 atoms, 24 k-points): 9 to 28 s each on 16 vCPUs, summing to 38 min.", "r²SCAN DFPT permittivity and Born charges with their ground state (18 atoms, 36 k-points, further k-points of its own for the field's response): 27 s on 16 vCPUs (Intel Xeon).", "phonopy, phonon spectrum and thermal properties from given force constants (18 atoms): 26 s on 4 vCPUs (Intel Xeon).", "phonopy, phonon density of states from given force constants (18 atoms): 10 s on 4 vCPUs (Intel Xeon).", "phonopy, phonon dispersion from given force constants (18 atoms): 1 s on 4 vCPUs (Intel Xeon).", "Together these used 11 vCPU-hours."]}}